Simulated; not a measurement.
{"formula": "Gd6BiO12", "space_group": "R-3", "property": "surface energy and work function", "of": {"face": "(2 1 -3 4)", "termination": "GdO3, with Gd4BiO6 at 0.27 Å beneath it as cut"}, "method": {"name": "r²SCAN on a slab", "program": "dft", "known_error": "In our r²SCAN tests on four faces of Fe and Ni, work functions were 0.25 to 1.0 eV too low, and Fe's mean surface energy matched measurement; other magnets' are untested."}, "notes": ["The slab was started in the crystal's magnetic order, and no other was tried at the face.", "The surface stress is rough: in our test on one face of a metal, it went from 0.8 to 1.9 N/m with the mesh and the thickness.", "The moments are sizes, for each element's outermost atoms, however deep those lie. Each is within a sphere whose radius is about 0.4 of its atom's shortest bond, so a change in that bond at the face changes the value by that alone.", "The cut breaks 15.4 Gd–O (2.25 to 2.60 Å) and 1.4 Bi–O (2.11 Å) bonds per nm², for the two new faces together.", "The slab is bare and stoichiometric. A learned potential (PET-OMat, with Tb for Gd) chose its cut and starting positions, from which r²SCAN relaxed it. A reconstruction may have been missed, and no other thickness was tried.", "The values leave out spin–orbit coupling.", "The remaining notes are on the crystal's structure and ground state.", "Without a U, r²SCAN can turn an insulating oxide or halide with moments into a metal.", "r²SCAN can choose the wrong magnetic order in a metal."], "structure": {"cell": {"a": 10.024, "c": 9.479}, "sites": [["Gd", "18f", 0.0464, 0.2571, 0.6489], ["Bi", "3a", 0, 0, 0], ["O", "18f", 0.0348, 0.2225, 0.3997], ["O", "18f", 0.0419, 0.2001, 0.8891]], "relaxed_in": "r²SCAN", "starting_structure": "a guess, made by putting other elements into another crystal's structure, and relaxing or resizing it with learned potentials", "slab": {"atoms": 114, "thickness_A": 11.5, "surface_cell": {"a": 6.59, "b": 21.8, "gamma": 95.4}}}, "values": {"surface_energy_J_per_m2": 1.16, "work_function_eV": 5.13, "tensile_surface_stress_averaged_over_directions_N_per_m": 0.6, "outer_atoms_move_out_from_slab_middle_A": {"O": -0.01, "Gd": -0.2}, "moment_within_spheres_of_topmost_atoms_μB": {"Gd": 6.76}, "their_moment_within_spheres_in_the_crystal_μB": {"Gd": 6.82}}, "ground_state": {"method": "r²SCAN", "program": "dft", "energy_above_hull_meV_per_atom": 4, "magnetic_order": "ferromagnetic"}, "notes_on_the_results": {"notes": ["The remaining notes are on the crystal's structure and ground state.", "The ground state's Fermi level lies about 0.1 eV below a gap of about 2.1 eV, with 1 hole between them for every 19 atoms."]}, "run_times": {"this_property": ["The learned potential PET-OMat, first guess at the structure, which DFT may not use (19 atoms): 7 s on 4 vCPUs (Intel Xeon).", "The learned potential PET-OMat, screening and relaxations of candidate slabs, 6 runs: from 10 s (at most 96 atoms) to 5.6 min (at most 96 atoms, 13 faces) on 16 vCPUs (AMD EPYC), summing to 12 min.", "r²SCAN relaxation in a fixed cell, 3 runs (spin-polarised, cell with vacuum): from 2.1 min (76 atoms, 16 k-points, 6 steps) to 11 min (114 atoms, 12 k-points, 9 steps) on 16 vCPUs (AMD EPYC), summing to 21 min.", "r²SCAN single point, 6 runs (spin-polarised): from 2.7 min (76 atoms, 36 k-points, cell with vacuum) to 9.6 min (114 atoms, 24 k-points, cell with vacuum) on 16 vCPUs (AMD EPYC), summing to 32 min.", "r²SCAN single point with band energies (114 atoms, 24 k-points, bands at 14 k-points, spin-polarised, cell with vacuum): 13 min on 16 vCPUs (AMD EPYC).", "Together these used 21 vCPU-hours.", "These runs were for 3 cuts of its faces together."]}}